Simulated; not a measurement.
{"formula": "Mg2C3", "space_group": "Pnnm", "property": "phonon spectrum", "method": {"name": "harmonic phonons by finite displacements in r²SCAN", "program": "The DFT code for the forces and phonopy 4.13 for the interpolation, with our own scripts for the force constants and sums", "known_error": "In our tests of r²SCAN on insulators without moments, the highest optical frequency at Γ, without any longitudinal shift, was typically 1.3% from the measured one (91 crystals) and the entropy at 298 K 1.2% (62), with nine in ten within about 6 and 4%, but one soft polar mode was 30% too low."}, "notes": ["The force constants are from frozen waves at 10 distinct wavevectors, on a superlattice that is at least 12 Å across.", "The LO–TO splitting is from Born charges and ε∞ found by perturbation theory with r²SCAN.", "The optical frequencies at Γ are without the shift of the longitudinal modes.", "The sums over the modes are given whether or not the crystal survives to each temperature, and leave out anharmonicity and thermal expansion.", "An instability between the calculated wavevectors could be missed, as could a weak one to a uniform strain.", "The Debye temperature is that of a Debye spectrum with the same mean frequency, and can lie far from the usual one, which rests on the sound waves.", "The dispersion's lines are in the reciprocal axes of the conventional cell, and run from Γ up to the wave that doubles the primitive cell. A point with * is interpolated, which is least sure for the lowest branches, and can make a real mode imaginary. At ζ = 0 the longitudinal modes have their shift for that direction.", "Wavevectors q are in the reciprocal axes of the conventional cell.", "The remaining notes are on the crystal's structure and ground state.", "The gap in r²SCAN is typically 20 to 30% too narrow, by our tests."], "structure": {"cell": {"a": 5.264, "b": 6.401, "c": 3.718}, "sites": [["Mg", "4g", 0.3917, 0.2089, 0], ["C", "2a", 0, 0, 0], ["C", "4g", 0.207, 0.8827, 0]], "relaxed_in": "r²SCAN", "starting_structure": "a calculated one from the Materials Project"}, "values": {"has_imaginary_modes": false, "highest_frequency_cm-1": 1853, "optical_frequencies_at_gamma_cm-1": [109, 177, 225, 228, 243, 271, 280, 314, 353, 360, 364, 388, 392, 413, 414, 427, 427, 435, 515, 643, 645, 662, 666, 1216, 1216, 1753, 1753], "highest_longitudinal_frequency_at_gamma_cm-1": 1853, "frequencies_at_zone_boundary_cm-1": {"q = (0, 1/2, 0)": [79, 79, 161, 161, 196, 196, 202, 202, 260, 260, 317, 317, 383, 383, 388, 388, 430, 430, 447, 447, 501, 501, 644, 644, 666, 666, 1216, 1216, 1784, 1784], "q = (1/2, 0, 0)": [123, 123, 172, 172, 174, 174, 224, 224, 250, 250, 307, 307, 388, 388, 393, 393, 432, 432, 436, 436, 475, 475, 644, 644, 666, 666, 1216, 1216, 1823, 1823], "q = (0, 1/2, 1/2)": [127, 127, 190, 190, 253, 253, 293, 293, 301, 301, 321, 321, 353, 353, 396, 396, 419, 419, 446, 446, 485, 485, 658, 658, 663, 663, 1213, 1213, 1697, 1697], "q = (1/2, 1/2, 0)": [136, 136, 167, 167, 184, 184, 196, 196, 268, 268, 350, 350, 375, 375, 384, 384, 434, 434, 438, 438, 449, 449, 644, 644, 666, 666, 1218, 1218, 1806, 1806], "q = (0, 0, 1/2)": [158, 158, 193, 193, 262, 262, 274, 274, 275, 275, 321, 321, 353, 353, 406, 406, 445, 445, 456, 456, 465, 465, 660, 660, 663, 663, 1213, 1213, 1698, 1698], "q = (1/2, 1/2, 1/2)": [174, 174, 218, 218, 230, 230, 236, 236, 269, 269, 361, 361, 379, 379, 396, 396, 422, 422, 425, 425, 487, 487, 659, 659, 664, 664, 1214, 1214, 1750, 1750], "q = (1/2, 0, 1/2)": [180, 180, 211, 211, 222, 222, 246, 246, 254, 254, 372, 372, 375, 375, 402, 402, 416, 416, 427, 427, 496, 496, 659, 659, 664, 664, 1214, 1214, 1744, 1744]}, "dispersion_cm-1": {"(ζ, 0, 0)": {"ζ = 0": [0, 0, 0, 109, 177, 225, 228, 249, 271, 280, 314, 360, 364, 379, 388, 392, 413, 427, 427, 435, 507, 515, 643, 645, 662, 667, 1216, 1216, 1753, 1853], "ζ = 1/4*": [64, 100, 131, 146, 163, 211, 222, 231, 242, 273, 291, 360, 379, 388, 389, 394, 422, 431, 433, 433, 485, 496, 643, 645, 663, 667, 1213, 1219, 1780, 1847], "ζ = 1/2": [123, 123, 172, 172, 174, 174, 224, 224, 250, 250, 307, 307, 388, 388, 393, 393, 432, 432, 436, 436, 475, 475, 644, 644, 666, 666, 1216, 1216, 1823, 1823]}, "(0, ζ, 0)": {"ζ = 0": [0, 0, 0, 109, 177, 225, 228, 243, 271, 280, 314, 353, 360, 388, 392, 400, 414, 427, 427, 435, 507, 515, 643, 645, 665, 667, 1216, 1216, 1753, 1811], "ζ = 1/4*": [44, 87, 102, 105, 185, 214, 218, 238, 250, 303, 305, 321, 370, 387, 390, 395, 428, 429, 435, 439, 505, 508, 643, 644, 665, 666, 1216, 1216, 1763, 1804], "ζ = 1/2": [79, 79, 161, 161, 196, 196, 202, 202, 260, 260, 317, 317, 383, 383, 388, 388, 430, 430, 447, 447, 501, 501, 644, 644, 666, 666, 1216, 1216, 1784, 1784]}, "(0, 0, ζ)": {"ζ = 0": [0, 0, 0, 109, 177, 225, 228, 243, 271, 280, 314, 353, 360, 364, 392, 413, 414, 427, 427, 435, 510, 515, 643, 662, 667, 670, 1216, 1216, 1753, 1753], "ζ = 1/4*": [88, 94, 165, 178, 235, 239, 250, 251, 279, 299, 306, 332, 351, 358, 406, 408, 414, 432, 447, 449, 486, 498, 651, 662, 665, 669, 1214, 1216, 1725, 1728], "ζ = 1/2": [158, 158, 193, 193, 262, 262, 274, 274, 275, 275, 321, 321, 353, 353, 406, 406, 445, 445, 456, 456, 465, 465, 660, 660, 663, 663, 1213, 1213, 1698, 1698]}}, "density_of_states": {"bin_width_cm-1": 100, "percent_of_modes": [1, 13, 20, 16, 23, 0, 13, 0, 0, 0, 0, 0, 7, 0, 0, 0, 0, 6, 1]}, "mean_frequency_cm-1": 519, "mean_frequency_by_element_cm-1": {"Mg": 280, "C": 678}, "debye_temperature_of_the_mean_frequency_K": 995, "widest_gap_cm-1": 540, "branch_groups": [{"branches": 22, "range_cm-1": [0, 515], "kinetic_energy_percent": {"Mg": 54, "C": 46}}, {"branches": 4, "range_cm-1": [643, 670], "kinetic_energy_percent": {"C": 99}}, {"branches": 2, "range_cm-1": [1210, 1220], "kinetic_energy_percent": {"C": 100}}, {"branches": 2, "range_cm-1": [1697, 1853], "kinetic_energy_percent": {"C": 100}}], "zero_point_energy_meV_per_atom": 96.5, "vibrational_free_energy_meV_per_atom": {"50 K": 96, "100 K": 96, "200 K": 90, "298 K": 78, "600 K": 11, "1000 K": -130}, "vibrational_entropy_J_per_K_mol_atoms": {"50 K": 0.4, "100 K": 2.4, "200 K": 8.5, "298 K": 14.4, "600 K": 27.9, "1000 K": 39.3}, "isochoric_heat_capacity_J_per_K_mol_atoms": {"50 K": 1.2, "100 K": 5.3, "200 K": 12.7, "298 K": 16.6, "600 K": 21.4, "1000 K": 23.3}, "isochoric_specific_heat_at_298_K_J_per_g_K": 0.981, "mean_on_site_force_constant_N_per_m": {"Mg": 128, "C": 484}, "rms_displacement_along_one_axis_at_298_K_Å": {"Mg": 0.084, "C": 0.08}, "rms_displacement_along_one_axis_at_0_K_Å": {"Mg": 0.054, "C": 0.057}, "rms_displacement_by_axis_at_298_K_Å": {"Mg": {"a": 0.08, "b": 0.083, "c": 0.089}, "C": {"a": 0.072, "b": 0.079, "c": 0.087}}}, "ground_state": {"method": "r²SCAN", "program": "dft", "energy_above_hull_meV_per_atom": 59, "magnetic_order": "none"}, "notes_on_the_results": {"notes": ["The zone's boundary is listed only where a wave doubles the cell. The softest mode there has 64% of its kinetic energy on Mg and 36% on C, and moves the atoms mostly along c."]}, "run_times": {"this_property": ["r²SCAN single point, 13 runs (10 atoms, 256 k-points): 11 to 24 s each on 4 vCPUs (AMD EPYC), summing to 4.3 min.", "r²SCAN single point, 50 runs: from 10 s (20 atoms, 128 k-points) to 32 s (40 atoms, 64 k-points) on 16 vCPUs (AMD EPYC), summing to 14 min.", "r²SCAN DFPT permittivity and Born charges with their ground state (10 atoms, 120 k-points, further k-points of its own for the field's response): 8 s on 16 vCPUs (AMD EPYC).", "phonopy, phonon spectrum and thermal properties from given force constants (10 atoms): 3 s on 4 vCPUs (AMD EPYC).", "phonopy, phonon density of states from given force constants (10 atoms): 2 s on 4 vCPUs (AMD EPYC).", "phonopy, phonon dispersion from given force constants (10 atoms): 1 s on 4 vCPUs (AMD EPYC).", "Together these used 4.0 vCPU-hours."]}}